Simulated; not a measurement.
{"reaction": "AsH2(SMe) → AsH + MeSH", "what": "Reductive elimination of H–SMe from (methanethiolato)arsine, in the gas", "ligands": {"SMe": "methanethiolato"}, "about": "Each species is calculated as one uncharged molecule in vacuum, in its lowest form found, whatever its form in a real solid, liquid or vapour. Molecules are chosen to fill series, and some have never been made.", "series": ["Reductive elimination of H–SMe from MH2(SMe), in the gas", "Reductive elimination of H–X from AsH2X, in the gas"], "method": {"program": "Our DFT code, in Gaussian basis sets, with all electrons and scalar relativity (X2C).", "structures": "Shapes, conformers and spins were searched with the learned potential OrbMol-v2. The lowest few of each spin were then relaxed in PBE0-D3(BJ), which also gave the harmonic vibrations. That used x2c-TZVPPall on C and H, and the energies' basis on other atoms.", "energies": "Single points on those structures, each with a search for lower electronic states, in x2c-TZVPPall (quadruple zeta from K on) with added diffuse functions, and with no counterpoise correction. Open shells are unrestricted, and so is a singlet where that lowers it. Each species has the spin that is lowest in ωB97M-V, which is the main method. ωB97M(2) is a double hybrid.", "CCSD(T)": "On restricted Hartree–Fock orbitals, in x2c-TZVPPall, plus MP2's change on going to x2c-QZVPPall with added diffuse functions. Hf to Hg instead have cc-pwCVTZ-PP and cc-pwCVQZ-PP, with core potentials. The valence is correlated, with any shells just under it, and the rest is frozen. It isn't extrapolated to a complete basis.", "ωB97M-V in PySCF": "A repeat in a second code, PySCF, on the same structures, in def2-TZVPPD, which has core potentials beyond Kr and otherwise no relativity.", "thermal_terms": "An ideal gas at 1 bar, of rigid rotors with PBE0-D3(BJ)'s unscaled harmonic vibrations. The entropy of modes under about 100 cm⁻¹ is damped by Grimme's formula. Only one conformer counts, so entropies and free energies of floppy molecules are rough. All the methods share these terms, and the spin–orbit shift.", "charges_and_bond_orders": "Intrinsic charges and spin populations come from our DFT code's own form of intrinsic atomic orbitals, and bond orders are Wiberg–Mayer indices in similar orbitals.", "spin_orbit_coupling": "Only degenerate radicals' first-order lowering is counted, from their PBE0 orbitals, or for a free atom from our DFT code's built-in PBE atom."}, "check_against_measurements": "This reaction counts as unchecked, as the check had too few cases like it. On 16 measured enthalpies of reductive elimination (of H2, CH4, SiH4 or a halogen, mostly from groups 13 and 14), ωB97M-V is off by a mean of 11 kJ/mol (3.7%), and passes the marks that were set beforehand.", "check_of_the_search": "Of 139 random reactions that were searched again, with 2.5 times the effort and other random starts, 0 of 263 species and 2 of 32 saddles came out over 4 kJ/mol lower. The largest fall in a barrier was 41 kJ/mol (13%). The reaction enthalpies moved by a mean of 0.1 kJ/mol (0.04%). That leaves out 1 whose repeat hadn't ended.", "products_less_reactants": {"enthalpy_at_298_K_kJ_per_mol": {"ωB97M-V": 166.3, "PBE0-D3(BJ)": 176.3, "r²SCAN-D4": 173.3, "ωB97M(2)": 173.5, "CCSD(T)": 164.6, "ωB97M-V in PySCF": 174.1}, "agreement": "The 6 values agree on its sign. They span 12 kJ/mol, or 7% of ωB97M-V's.", "its_parts_kJ_per_mol": {"ωB97M-V electronic energy": 171.9, "spin–orbit shift": -0.7, "PBE0-D3(BJ) zero-point energy": -9.6, "heating to 298 K": 4.8}, "PBE0-D3(BJ)_entropy_at_298_K_J_per_mol_K": 148, "ωB97M-V_Gibbs_energy_at_1_bar_kJ_per_mol": {"298 K": 122, "500 K": 92, "700 K": 63}, "D3(BJ)_dispersion's_part_of_PBE0's_value_kJ_per_mol": 8.0}, "barrier": {"path": "One step, in the reactant's spin, in which a hydrogen moves from the centre to the ligand, which leaves. No other mechanism was searched, and one may be faster. No saddle in the product's spin was searched, nor the crossing to it, so the real rate may be higher or lower by powers of ten.", "search": "It's the lowest found in 16 tries with the learned potential OrbMol-v2, refined in PBE0-D3(BJ). It was followed downhill to both sides in PBE0-D3(BJ) too.", "check_against_measurements": "This reaction counts as unchecked, as the check had too few cases like it. A check on 9 measured activation energies (of β-hydride elimination from alkyls of B, Al and Ga, and of the decay of SiH4, Si2H6 and GeH4) missed its marks, as only 5 gave a saddle in PBE0. With ωB97M-V added for such saddles, 9 of the same cases give one, and ωB97M-V is off by a mean of 10 kJ/mol (6.3%), and most on Si2H6, whose saddle lies under its products. Its changes between like molecules are 83% off, and too few are clear for a verdict.", "notes": ["The saddle is a singlet, and leads to products of that spin or to their complex. Reaching the triplet product needs a change of spin, and a saddle in that spin may lie lower."], "from_the_separate_reactants_to_the_saddle_without_tunnelling": {"enthalpy_at_298_K_kJ_per_mol": {"ωB97M-V": 180.4, "PBE0-D3(BJ)": 175.1, "r²SCAN-D4": 174.3, "ωB97M(2)": 182.1, "CCSD(T)": 179.4, "ωB97M-V in PySCF": 185.3}, "agreement": "The 6 values agree on its sign. They span 11 kJ/mol, or 6% of ωB97M-V's.", "its_parts_kJ_per_mol": {"ωB97M-V electronic energy": 185.1, "spin–orbit shift": 0.0, "PBE0-D3(BJ) zero-point energy": -5.0, "heating to 298 K": 0.3}, "PBE0-D3(BJ)_entropy_at_298_K_J_per_mol_K": 10, "ωB97M-V_Gibbs_energy_at_1_bar_kJ_per_mol": {"298 K": 177, "500 K": 176, "700 K": 175}, "D3(BJ)_dispersion's_part_of_PBE0's_value_kJ_per_mol": -0.1}, "saddle_in_PBE0-D3(BJ)": {"imaginary_wavenumber_cm⁻¹": 641, "breaking": [{"bond": "As–H", "length_Å": 2.067, "order": 0.21}, {"bond": "As–S", "length_Å": 2.412, "order": 0.84}], "forming": [{"bond": "S–H", "length_Å": 1.404, "order": 0.75}], "moving_hydrogen's_intrinsic_charge_e": 0.15, "centre's_intrinsic_charge_e": -0.3, "atoms_Å": "As 0.000 0.000 0.000; H 1.116 1.008 -0.252; H 1.503 -1.158 -0.821; C -0.104 -2.660 -1.747; S 0.757 -1.101 -2.009; H -1.151 -2.522 -2.014; H 0.345 -3.426 -2.377; H -0.031 -2.930 -0.693"}}, "rates": {"method": "Transition-state theory for this one path, with no tunnelling or recrossing. It's capped where the step or its reverse would outrun the collisions of hard spheres 5 Å across. No saddle in the product's spin was searched, nor the crossing to it, so the real rate may be higher or lower by powers of ten. It's the forward rate alone, in the high-pressure limit, so a small molecule at a reactor's pressure can be far slower, and a surface far faster. The rates aren't checked against measurements, and an error of 10 kJ/mol changes one 8-fold at 300 °C. The methods share their entropies, whose error can be tenfold too, and isn't in the spread.", "200 °C": {"log10_of_the_rate_per_s": {"ωB97M-V": -6.4, "PBE0-D3(BJ)": -5.8, "r²SCAN-D4": -5.7, "ωB97M(2)": -6.6, "CCSD(T)": -6.3}, "spread_across_methods_in_powers_of_ten": 0.9, "in_ωB97M-V": {"set_by": "the saddle", "ΔH_kJ_per_mol": 180, "log10_of_the_prefactor_of_exp(−ΔH/RT)_per_s": 13.4}}, "300 °C": {"log10_of_the_rate_per_s": {"ωB97M-V": -2.9, "PBE0-D3(BJ)": -2.4, "r²SCAN-D4": -2.3, "ωB97M(2)": -3.0, "CCSD(T)": -2.8}, "spread_across_methods_in_powers_of_ten": 0.7, "in_ωB97M-V": {"set_by": "the saddle", "ΔH_kJ_per_mol": 179, "log10_of_the_prefactor_of_exp(−ΔH/RT)_per_s": 13.4}}, "400 °C": {"log10_of_the_rate_per_s": {"ωB97M-V": -0.4, "PBE0-D3(BJ)": 0.0, "r²SCAN-D4": 0.1, "ωB97M(2)": -0.5, "CCSD(T)": -0.3}, "spread_across_methods_in_powers_of_ten": 0.6, "in_ωB97M-V": {"set_by": "the saddle", "ΔH_kJ_per_mol": 179, "log10_of_the_prefactor_of_exp(−ΔH/RT)_per_s": 13.4}}}, "species": [{"species": "AsH2(SMe)", "name": "(methanethiolato)arsine", "formula": "CH5AsS", "spin": "singlet", "starts_relaxed": {"by the learned potential": 24, "by DFT, until clearly higher": 4}, "in_PBE0-D3(BJ)": {"bonds_to_the_centre": [{"ligand": "H", "count": 2, "distances_Å": {"As–H": 1.525}, "bond_order": 0.96, "relaxed_force_constant_N_per_m": 272, "ligand's_intrinsic_charge_e": -0.03}, {"ligand": "SMe", "count": 1, "distances_Å": {"As–S": 2.226}, "bond_order": 1.01, "relaxed_force_constant_N_per_m": 205, "ligand's_intrinsic_charge_e": -0.13}], "angles_degrees": {"H–As–H": [91], "H–As–S": [96, 97]}, "centre's_charge_e": {"intrinsic": 0.19, "Bader": 0.83}, "dipole_moment_D": 1.69, "highest_filled_level_eV": -6.82, "orbital_gap_eV": 6.13, "zero_point_energy_kJ_per_mol": 143.7, "entropy_at_298_K_J_per_mol_K": 313, "strongest_harmonic_infrared_bands_[cm⁻¹,km/mol]": [[390, 15], [727, 19], [1005, 26], [2159, 197], [3053, 19]], "atoms_Å": "As 0.000 0.000 0.000; H 0.432 -1.175 0.870; H -1.471 -0.268 0.298; C -0.785 -2.635 -1.569; S 0.066 -1.087 -1.941; H -1.812 -2.446 -1.259; H -0.789 -3.224 -2.487; H -0.259 -3.187 -0.791"}}, {"species": "AsH", "name": "arsenic monohydride", "formula": "HAs", "spin": "triplet", "⟨S²⟩_in_ωB97M-V": 2.004, "spins_tried": ["singlet", "triplet"], "starts_relaxed": {"by the learned potential": 18, "by DFT, until clearly higher": 2}, "in_PBE0-D3(BJ)": {"bonds_to_the_centre": [{"ligand": "H", "count": 1, "distances_Å": {"As–H": 1.528}, "bond_order": 1.0, "relaxed_force_constant_N_per_m": 274, "ligand's_intrinsic_charge_e": -0.01}], "centre's_charge_e": {"intrinsic": 0.01, "Bader": 0.28}, "centre's_intrinsic_spin_population": 2.05, "dipole_moment_D": 0.14, "highest_filled_level_eV": -6.99, "orbital_gap_eV": 4.14, "zero_point_energy_kJ_per_mol": 12.9, "entropy_at_298_K_J_per_mol_K": 208, "strongest_harmonic_infrared_bands_[cm⁻¹,km/mol]": [[2162, 119]], "atoms_Å": "As 0.000 0.000 0.000; H -1.428 -0.419 0.349"}}, {"species": "MeSH", "name": "methanethiol", "formula": "CH4S", "smiles": "CS", "spin": "singlet"}], "run_times": ["search over shapes, conformers and spins, with the learned potential OrbMol-v2, 3 runs (2 to 8 atoms): 13 to 40 s each on 4 vCPUs (AMD EPYC).", "PBE0-D3(BJ) relaxations and vibrations, in our DFT code, 3 runs (2 to 8 atoms): 11 to 170 s each on 4 vCPUs (AMD EPYC).", "single points in four functionals, with PBE0's charges and bond orders, in our DFT code, 4 runs (2 to 8 atoms): 10 to 91 s each on 4 vCPUs (AMD EPYC).", "CCSD(T) in a triple-zeta basis, and MP2 in a quadruple-zeta one, in our DFT code, 2 runs (8 atoms): 20 to 24 s each on 8 vCPUs (AMD EPYC).", "CCSD(T) in a triple-zeta basis, and MP2 in a quadruple-zeta one, in our DFT code, 2 runs (2 to 6 atoms): 4 to 13 s each on 4 vCPUs (AMD EPYC).", "search for the saddle point, with the learned potential OrbMol-v2 (8 atoms): 65 s on 4 vCPUs (AMD EPYC).", "PBE0-D3(BJ) saddle search and vibrations, in our DFT code (8 atoms): 163 s on 4 vCPUs (AMD EPYC)."]}